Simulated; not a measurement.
{"formula": "C15H14N2", "space_group": "Fdd2", "property": "spin–orbit splittings at the band edges", "method": {"name": "r²SCAN with spin–orbit coupling", "program": "dft", "known_error": "In our tests on 11 semiconductors with no atom heavier than tellurium, r²SCAN's split-off energies were typically 5% under the measured ones (in Carrier and Wei, arXiv:cond-mat/0403409), while its gaps are usually too narrow, and its spin splittings have had only one test against measurement (Sakano et al., arXiv:1205.3005)."}, "notes": ["The bands, and so the gap, were made self-consistent with spin–orbit coupling, with no atom moved.", "Coordinates of k are in the reciprocal axes of the conventional cell.", "The remaining notes are on the crystal's structure and ground state.", "In a crystal of molecules, the gap in r²SCAN+rVV10 was typically 35 to 45% narrower than by G₀W₀ in our tests."], "values": {"r²SCAN_gap_without_the_coupling_eV": 2.24, "r²SCAN_gap_with_the_coupling_eV": 2.24, "valence_top_at": "near k = (0, 0, 0.67)", "conduction_bottom_at": "near k = (0.58, 0.04, 0)", "valence_spin_splitting_meV": 0, "conduction_spin_splitting_meV": 0}, "structure": {"cell": {"a": 9.17, "b": 15.884, "c": 15.057}, "sites": [["C", "8a", 0, 0, 0], ["C", "8a", 0, 0, 0.0941], ["C", "8a", 0, 0, 0.2804], ["C", "8a", 0, 0, 0.3777], ["C", "8a", 0, 0, 0.5663], ["C", "16b", 0.016, 0.4241, 0.6408], ["C", "16b", 0.0176, 0.4247, 0.7326], ["C", "16b", 0.0995, 0.451, 0.9259], ["C", "16b", 0.1022, 0.4518, 0.0177], ["C", "16b", 0.1222, 0.4653, 0.2055], ["H", "16b", 0.0267, 0.3653, 0.6051], ["H", "16b", 0.0302, 0.3657, 0.7678], ["H", "16b", 0.0249, 0.2401, 0.9299], ["H", "16b", 0.0679, 0.1637, 0.8025], ["H", "16b", 0.0716, 0.163, 0.6403], ["H", "16b", 0.1121, 0.4832, 0.275], ["H", "16b", 0.1232, 0.1464, 0.9512], ["N", "8a", 0, 0, 0.6569], ["N", "8a", 0, 0, 0.9231]], "relaxed_in": "r²SCAN+rVV10", "starting_structure": "a measured one from the Crystallography Open Database"}, "ground_state": {"method": "r²SCAN+rVV10", "program": "dft", "energy_above_hull_meV_per_atom": 178, "magnetic_order": "none"}, "notes_on_the_results": {"notes": ["Without the coupling, neither edge is a threefold level that lies clear of the other bands, so no split-off energy is given.", "Spins at the valence edge: the band's two branches lie within 1 meV of each other. The edge lies 0.139 Å⁻¹ from the zone-boundary point k = (0, 0, 1), where time reversal makes them meet, and 38 meV higher than the band there. That is more than the splitting, so the edge has been moved by something else, and no linear coefficient describes it.", "Spins at the conduction edge: the band's two branches lie within 1 meV of each other. The edge is a valley away from the k-points at which time reversal makes them meet, so it has no linear coefficient.", "The remaining notes are on the crystal's structure and ground state.", "Its volume ends 7% smaller than in the measured structure from which it began. The calculation leaves out thermal and zero-point expansion."]}, "run_times": {"this_property": ["r²SCAN single point, 2 runs (62 atoms): 7 s (3×3×3 k-mesh) and 12 s (72 k-points) on 16 vCPUs (AMD EPYC).", "r²SCAN single point with band energies, 2 runs (62 atoms, 3×3×3 k-mesh): 15 s (bands at 34 k-points) and 17 s (bands at 23 k-points) on 16 vCPUs (AMD EPYC).", "r²SCAN+SOC single point with band energies (62 atoms, 3×3×3 k-mesh, with a search for the band edges over many further k-points): 79 s on 16 vCPUs (AMD EPYC).", "Together these used 35 vCPU-minutes."]}}